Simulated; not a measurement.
{"formula": "Zr3Cu2Zn", "space_group": "Cmmm", "property": "plasma frequency and Fermi velocity", "method": {"name": "r²SCAN", "program": "The DFT code and BoltzTraP2 26.3.1", "known_error": "In our tests on 28 metals, its plasma frequencies missed the measured ones by 13% in the median and were mostly too high, most of all in the magnets Fe and FeSn, at 1.7 and 2.6 times the measured."}, "notes": ["BoltzTraP2 interpolated the bands from 2194 irreducible k-points. The sums over the Fermi surface are at 300 K, without spin–orbit coupling. The plasma frequency is Drude's, unscreened. All electrons are taken to have one mean free path λ, which isn't calculated. Correlations that make electrons heavier are left out.", "These are the figures of the magnetic order that is given, and can change much with that order.", "The remaining notes are on the crystal's structure and ground state.", "r²SCAN can give a metal moments that are too large, or that the real one lacks, and can choose the wrong order."], "structure": {"cell": {"a": 4.678, "b": 13.932, "c": 3.263}, "sites": [["Zr", "2a", 0, 0, 0], ["Zr", "4i", 0, 0.3283, 0], ["Cu", "4j", 0, 0.1591, 0.5], ["Zn", "2c", 0.5, 0, 0.5]], "relaxed_in": "r²SCAN", "starting_structure": "a calculated one from the Alexandria database"}, "values": {"plasma_frequency_eV": 3.07, "rms_fermi_velocity_1e5_m_per_s": 3.18, "resistivity_times_mean_free_path_1e-16_ohm_m2": 18.7, "lowest_plasma_frequency_eV": 2.94, "highest_plasma_frequency_eV": 3.15, "resistivity_times_mean_free_path_along_best_axis_1e-16_ohm_m2": 17.6, "resistivity_times_mean_free_path_along_worst_axis_1e-16_ohm_m2": 19.4, "spin_polarisation_of_current_percent": -26}, "ground_state": {"method": "r²SCAN", "program": "dft", "energy_above_hull_meV_per_atom": 48, "magnetic_order": "ferromagnetic"}, "notes_on_the_results": {"notes": ["The plasma frequency is 3.15 eV along b, 3.13 along a and 2.94 along c, with a root mean square of 3.07.", "The resistivity times λ is 17.6 × 10⁻¹⁶ Ω m² along a, 19.3 along b and 19.4 along c, with a harmonic mean of 18.7.", "The mean plasma frequency is 1.86 eV for the majority spin and 2.44 eV for the minority spin, which add in squares. In these sums the two spins have 0.21 and 0.42 states per eV and atom, with root-mean-square velocities of 3.34 and 3.10 × 10⁵ m/s. With one relaxation time, the current's spin polarisation is 26%, in favour of the minority spin."]}, "run_times": {"this_property": ["r²SCAN single point with band energies, 9 runs (6 atoms, 864 k-points, spin-polarised): from 8 s (bands at 132 k-points) to 32 s (bands at 822 k-points) on 16 vCPUs, summing to 2.9 min.", "BoltzTraP2, band interpolation and Boltzmann transport, 4 runs (6 atoms): from 6 s (12 bands, 132 irreducible k-points) to 27 s (11 bands, 2,194 irreducible k-points) on 4 vCPUs (Intel Xeon), summing to 49 s.", "Together these used 49 vCPU-minutes."]}}